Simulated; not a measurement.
{"formula": "K2SbB3O8", "space_group": "P2_1/c", "property": "band gap", "method": {"name": "HSE06, without phonons or spin–orbit coupling, but for the values that name the coupling", "program": "dft", "known_error": "In our tests on crystals other than halides to which it gave 4 to 6 eV, HSE06 missed 14 measured band gaps by 0.4 eV on average, nearly always too narrow, and 28 edges of absorption by as much, either way."}, "notes": ["HSE06's band edges were sought on its k-mesh, at points where the ground state's bands lie at or near their edges, and where its own levels pointed to a narrower gap. So a place that symmetry doesn't fix is usually taken from those bands, and is only rough.", "The change that spin–orbit coupling makes to the gap is from HSE06 made self-consistent with it.", "Coordinates of k are in the reciprocal axes of the conventional cell."], "structure": {"cell": {"a": 5.909, "b": 11.09, "c": 10.973, "beta": 103.23}, "sites": [["K", "4e", 0.2015, 0.1006, 0.4073], ["K", "4e", 0.2512, 0.1039, 0.0165], ["Sb", "4e", 0.3684, 0.6758, 0.7161], ["B", "4e", 0.1005, 0.1585, 0.7068], ["B", "4e", 0.2404, 0.7356, 0.4424], ["B", "4e", 0.3257, 0.5354, 0.1966], ["O", "4e", 0.0114, 0.7418, 0.8948], ["O", "4e", 0.05, 0.6278, 0.7088], ["O", "4e", 0.1571, 0.0466, 0.646], ["O", "4e", 0.2687, 0.6542, 0.1732], ["O", "4e", 0.303, 0.6459, 0.532], ["O", "4e", 0.3111, 0.2157, 0.7818], ["O", "4e", 0.4176, 0.7085, 0.9002], ["O", "4e", 0.4567, 0.5, 0.7394]], "relaxed_in": "r²SCAN", "starting_structure": "a measured one from the Crystallography Open Database"}, "values": {"band_gap_eV": 5.79, "gap_type": "indirect", "valence_top_at": "near k = (0.32, 0.01, −0.02)", "conduction_bottom_at": "Γ", "least_direct_gap_eV": 5.85, "least_direct_gap_at": "Γ", "band_gap_with_spin_orbit_eV": 5.79, "least_direct_gap_with_spin_orbit_eV": 5.86}, "ground_state": {"method": "r²SCAN", "program": "dft", "energy_above_hull_meV_per_atom": 0, "band_gap_eV": 4.6, "band_gap_with_spin_orbit_eV": 4.61, "magnetic_order": "none"}, "run_times": {"this_property": ["HSE06 single point with band energies (56 atoms, 12 k-points, bands at 7 k-points): 57 s on 32 vCPUs (Intel Xeon).", "HSE06 single point with band energies (56 atoms, 6 k-points, bands at 1 k-point): 24 s on 16 vCPUs (Intel Xeon).", "HSE06+SOC single point with band energies (56 atoms, 6 k-points, bands at 1 k-point): 3.5 min on 32 vCPUs (Intel Xeon).", "Together these used 2.5 vCPU-hours."]}}